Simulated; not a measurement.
{"formula": "Y2Hf2N3", "space_group": "C2/m", "property": "surface energy and work function", "of": {"face": "(1 0 0)", "terminations": ["half a plane of Y, with Hf at 0.25 Å beneath it as cut", "half a plane of Y, with N at 1.30 Å beneath it as cut"]}, "method": {"name": "r²SCAN on a slab", "program": "dft", "known_error": "In our r²SCAN tests, work functions were 0.2 eV too low on average and up to 0.7 (37 faces of 16 crystals), and five elements' mean surface energies within 21% of measurement; compounds' are untested."}, "notes": ["The surface stress is rough: in our test on one face of a metal, it went from 0.8 to 1.9 N/m with the mesh and the thickness.", "The cut leaves half of one plane on each side, and a face that ends in a whole plane can have very different values.", "The cut breaks 28.6 Y–Hf (3.26 to 3.38 Å), 13.0 Y–N (2.42 to 2.48 Å), 13.0 Y–Y (3.37 to 3.60 Å) and 5.2 Hf–N (2.18 Å) bonds per nm², for the two new faces together.", "The slab's two sides differ, so its energy and stress are their means, and any pair of numbers is in the order of the terminations.", "The slab is bare and stoichiometric. A learned potential (PET-OMat) chose its cut and starting positions, from which r²SCAN relaxed it, with its middle held. A reconstruction may have been missed, and no other thickness was tried.", "The values leave out spin–orbit coupling."], "values": {"mean_surface_energy_J_per_m2": 2.2, "work_function_eV": [3.93, 1.8], "mean_tensile_surface_stress_averaged_over_directions_N_per_m": 0.3, "outer_atoms_move_out_from_slab_middle_A": [{"Y": -0.06}, {"Y": -0.21}]}, "structure": {"cell": {"a": 11.476, "b": 3.37, "c": 5.707, "beta": 106.08}, "sites": [["Y", "4i", 0.3819, 0, 0.1521], ["Hf", "4i", 0.1407, 0, 0.348], ["N", "2a", 0, 0, 0], ["N", "4i", 0.2521, 0, 0.7378]], "relaxed_in": "r²SCAN", "starting_structure": "a calculated one from the Alexandria database", "slab": {"atoms": 42, "thickness_A": 16.5, "surface_cell": {"a": 5.71, "b": 6.74, "gamma": 90.0}}}, "ground_state": {"method": "r²SCAN", "program": "dft", "energy_above_hull_meV_per_atom": 45, "magnetic_order": "none"}, "notes_on_the_results": {"notes": ["Another cut of this face gives 2.36 J/m², as the mean of its two sides.", "Another cut of this face gives 2.27 J/m²."]}, "run_times": {"this_property": ["The learned potential PET-OMat, first guess at the structure, which DFT may not use (7 atoms): 8 s on 4 vCPUs (Intel Xeon).", "The learned potential PET-OMat, screening and relaxations of candidate slabs, 3 runs (at most 112 atoms): from 29 s (1 face) to 97 s (16 faces) on 16 vCPUs, summing to 3.1 min.", "r²SCAN relaxation in a fixed cell (35 atoms, 36 k-points, cell with vacuum, 6 steps): 57 s on 16 vCPUs (AMD EPYC).", "r²SCAN single point (35 atoms, 72 k-points, cell with vacuum): 55 s on 16 vCPUs (AMD EPYC).", "r²SCAN single point, 2 runs (7 atoms): 40 s (1,944 k-points) and 3.0 min (2,040 k-points) on 4 vCPUs.", "r²SCAN relaxation in a fixed cell, 4 runs (cell with vacuum): from 43 s (21 atoms, 121 k-points, 6 steps) to 2.4 min (42 atoms, 42 k-points, 6 steps) on 16 vCPUs (AMD EPYC), summing to 5.8 min.", "r²SCAN single point, 7 runs: from 29 s (7 atoms, 2,040 k-points) to 2.5 min (42 atoms, 90 k-points, cell with vacuum) on 16 vCPUs (AMD EPYC), summing to 7.3 min.", "Together these used 5.1 vCPU-hours.", "These runs were for 5 cuts of its faces together."]}}